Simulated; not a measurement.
{"formula": "LaBiO3", "space_group": "Pnma", "property": "lattice thermal conductivity", "of": {"temperature_K": 300}, "method": {"name": "the phonons' Boltzmann equation with three-phonon, four-phonon and isotope scattering, and wave-like tunnelling between branches, on forces from r²SCAN", "program": "The DFT code, phono3py 4.13 and FourPhonon 1.3, with our own scripts for the force constants", "known_error": "In our test of r²SCAN near 300 K on 44 crystals that are bonded in three dimensions, it lay typically 13% above single crystals' measured values and 50% above polycrystals', and one in ten was off by a factor of 2."}, "notes": ["The crystal is taken as perfectly ordered, and any mixing of its elements on one kind of site, as in a solid solution, would usually lower the conductivity, and greatly if their masses differ widely.", "The conductivity is a mean over directions, for the perfect lattice as it is at 0 K, whether or not that survives to this temperature.", "The force constants were fitted to the forces in 70 randomly displaced supercells, with Born charges found by perturbation theory with r²SCAN.", "The strongest bonds set the cubic forces' share, which says little of a loosely held atom.", "The carriers' medians are weighted by the heat that each mode carries, and that of the free path needn't be the product of the other two. These medians follow whichever modes still carry the heat, so more scattering can raise them.", "Branches are counted from the lowest at each wavevector.", "The phonons' mesh has 315 wavevectors, and a listed mode's share of the heat is that of all its equivalent wavevectors together. The modes nearest Γ also stand for the longer waves that the mesh misses, so their shares, and those of the lowest frequencies, depend on the mesh.", "Tunnelling between branches is in the conductivity, and is left out of the shares of the heat and of the medians.", "An element's sites are numbered in the order in which the structure lists them.", "Wavevectors q are in the reciprocal axes of the conventional cell.", "The vibrations are calculated without spin–orbit coupling, which can shift them with such heavy atoms.", "The remaining notes are on the crystal's structure and ground state.", "With spin–orbit coupling a gap in r²SCAN is usually too narrow, so it needn't be nearer the real one than the gap without."], "structure": {"cell": {"a": 6.55, "b": 8.756, "c": 6}, "sites": [["La", "4a", 0, 0, 0], ["Bi", "4c", 0.0225, 0.25, 0.4868], ["O", "4c", 0.4345, 0.25, 0.6736], ["O", "8d", 0.1728, 0.5764, 0.6508]], "relaxed_in": "r²SCAN", "starting_structure": "a calculated one from the Alexandria database"}, "values": {"conductivity_W_per_m_K": 3.5, "conductivity_by_axis_W_per_m_K": {"a": 3.2, "b": 3.6, "c": 3.5}, "isotopically_pure_conductivity_W_per_m_K": 3.5, "conductivity_in_100_nm_grains_W_per_m_K": 2.7, "conductivity_by_axis_within_one_100_nm_grain_W_per_m_K": {"a": 2.6, "b": 2.9, "c": 2.6}, "frequency_below_which_heat_is_carried_in_100_nm_grains_cm-1": {"50%": 64, "90%": 226}, "percent_of_heat_by_the_lowest_three_branches_in_100_nm_grains": 40, "lattice_thermal_diffusivity_mm2_per_s": 1.6, "isochoric_heat_capacity_MJ_per_m3_K": 2.1, "heat_carriers": {"median_free_path_nm": 11, "median_speed_km_per_s": 1.8, "median_lifetime_ps": 7.0, "percent_of_heat_capacity_that_carries_half_the_heat": 2.4}, "frequency_below_which_heat_is_carried_cm-1": {"50%": 49, "90%": 183}, "percent_of_heat_by_frequency_cm-1": {"0 to 50": 51, "50 to 100": 26, "100 to 150": 11, "150 to 200": 4, "200 to 250": 3, "250 to 300": 2, "over 300": 4}, "percent_of_heat_by_branch": {"1": 15, "2": 21, "3": 17, "4": 4, "5": 4, "6": 3, "7 to 60": 37}, "modes_that_carry_the_most_heat": [{"branch": 3, "at": "q = (0, 0, 1/9)", "equivalent_wavevectors": 2, "frequency_cm-1": 28, "speed_km_per_s": 4.5, "lifetime_ps": 41, "percent_of_heat": 3.2}, {"branch": 2, "at": "q = (0, 1/5, 0)", "equivalent_wavevectors": 2, "frequency_cm-1": 21, "speed_km_per_s": 2.7, "lifetime_ps": 66, "percent_of_heat": 2.5}, {"branch": 2, "at": "q = (0, 0, 1/9)", "equivalent_wavevectors": 2, "frequency_cm-1": 17, "speed_km_per_s": 2.6, "lifetime_ps": 89, "percent_of_heat": 2.3}, {"branch": 2, "at": "q = (1/7, 0, 1/9)", "equivalent_wavevectors": 4, "frequency_cm-1": 23, "speed_km_per_s": 2.4, "lifetime_ps": 50, "percent_of_heat": 2.2}, {"branch": 3, "at": "q = (1/7, 0, 0)", "equivalent_wavevectors": 2, "frequency_cm-1": 32, "speed_km_per_s": 4.2, "lifetime_ps": 26, "percent_of_heat": 2.2}, {"branch": 3, "at": "q = (1/7, 0, 1/9)", "equivalent_wavevectors": 4, "frequency_cm-1": 39, "speed_km_per_s": 3.6, "lifetime_ps": 19, "percent_of_heat": 2.0}, {"branch": 3, "at": "q = (0, 1/5, 1/9)", "equivalent_wavevectors": 4, "frequency_cm-1": 43, "speed_km_per_s": 3.6, "lifetime_ps": 17, "percent_of_heat": 1.8}, {"branch": 2, "at": "q = (1/7, 1/5, 1/9)", "equivalent_wavevectors": 8, "frequency_cm-1": 30, "speed_km_per_s": 2.3, "lifetime_ps": 22, "percent_of_heat": 1.8}], "heat_capacity_weighted_anharmonic_linewidth_percent_of_frequency": 2.7, "cubic_forces_at_classical_thermal_displacements_percent_of_harmonic": 18, "four_phonon_percent_of_heat_carrying_phonons_scattering": 8, "tunnelling_percent_of_conductivity": 12}, "ground_state": {"method": "r²SCAN", "program": "dft", "energy_above_hull_meV_per_atom": 79, "magnetic_order": "none"}, "notes_on_the_results": {"notes": ["The conductivity would be 8% higher without four-phonon scattering, and unchanged in the relaxation-time approximation.", "Our own correction for the longest sound waves, which phono3py's mesh samples poorly, gives 10% of the conductivity.", "The grains' walls are taken to scatter every phonon. The conductivity in grains includes 0.43 W/(m K) of tunnelling, which was calculated again with the walls' scattering added to the modes' widths. The values by axis within one grain include tunnelling.", "Tunnelling isn't calculated again for the mean values without four-phonon scattering and with one isotope of each element, but is held at 0.42 W/(m K).", "By the fitted force constants, the lowest optical mode at Γ is 52 cm⁻¹, moving the atoms mostly along a, with 71% of its kinetic energy on Bi and 23% on La; and the lowest mode of the waves that double the cell, at q = (1/2, 0, 1/2), is 14 cm⁻¹, moving the atoms mostly along b, with 71% of its kinetic energy on Bi, 17% on La and 11% on O (11% on O2). Under 40 cm⁻¹ the fit can be off by tens of cm⁻¹, and can hide a weak instability. A mode can be low because its atoms are heavy, so these shares needn't show which atom is held most loosely.", "A separate calculation of its harmonic spectrum, by frozen waves, found no imaginary mode at its own wavevectors.", "The remaining notes are on the crystal's structure and ground state.", "Without spin–orbit coupling, a wide gap in r²SCAN of an oxide of Bi is typically within about 10% of the measured edge of absorption."]}, "run_times": {"this_property": ["Drawing of randomly displaced supercells: 2 s on 4 vCPUs (AMD EPYC).", "r²SCAN single point, 52 runs: from 11 s (100 atoms, 2 k-points) to 33 s (100 atoms, 6 k-points) on 16 vCPUs, summing to 17 min.", "r²SCAN single point, 22 runs: from 24 s (60 atoms, 4 k-points) to 53 s (80 atoms, 2 k-points) on 4 vCPUs (AMD EPYC), summing to 12 min.", "r²SCAN DFPT permittivity and Born charges with their ground state (20 atoms, 36 k-points, further k-points of its own for the field's response): 24 s on 16 vCPUs (AMD EPYC).", "phono3py and FourPhonon, phonon Boltzmann transport with three-phonon scattering and randomly sampled four-phonon processes, after a fit of force constants to given forces (20 atoms, 315 three-phonon q-points): 5.3 min on 16 vCPUs (AMD EPYC).", "Together these used 6.9 vCPU-hours."]}}